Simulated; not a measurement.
{"formula": "Sr3ZnGa3", "space_group": "C2/m", "property": "orbital make-up of the electronic states", "method": {"name": "r²SCAN, with Löwdin's projections of the states", "program": "our DFT code", "known_error": "In our tests on 61 crystals, our DFT code and VASP agreed within 0.05 eV on a centre and 1 point on a share nine times in ten, but another choice of orbitals often changes a share by 10 to 60% of itself, and typically moves a centre by 0.1 eV, or by 0.3 for an early metal's d and 0.7 for a metal's p."}, "notes": ["Our DFT code projects the states on free atoms' orbitals, made orthogonal by Löwdin's method, and our own script averages over energy, so counts and shares are approximate.", "A shell's centre is the mean energy of the middle 80% of its filled states, over all its element's atoms, and its marks are the means around their 10% and 90% points. Its count includes its share of the bonds, so a formally empty shell has one too.", "In our tests against measurement (in arXiv:1505.05245 and arXiv:2007.11150), r²SCAN put the d states of Zn and Cd 1.6 to 3.2 eV too high.", "Energies are from the Fermi level, and states are counted down to −17 eV. A shell may have gaps between its marks, so its centre is a mean and needn't be a level. Weight in a distant band can pull a mark far out, and the centre too.", "Densities of states are of both spins, and are converged to about 5%, except beside narrow peaks and in dips. Those at the Fermi level are averaged over about 0.1 eV, so beside a steep edge they take in its tail.", "The rest of the states lies in shells that aren't named, such as most elements' outer s, or in no orbital, as between the atoms. Most metals' empty p shells aren't projected on, so their neighbours' counts and shares take in part of that weight.", "The empty d shell of Sr is projected on for the shares, and not for the counts.", "The d shell of Sr is wide enough to take in part of the neighbours' states, so its weight at the Fermi level can be too high."], "structure": {"cell": {"a": 11.262, "b": 4.737, "c": 15.508, "beta": 110.27}, "sites": [["Sr", "4i", 0.0281, 0, 0.2679], ["Sr", "4i", 0.1822, 0, 0.5772], ["Sr", "4i", 0.3339, 0, 0.8881], ["Zn", "4i", 0.3628, 0, 0.107], ["Ga", "4i", 0.0846, 0, 0.9583], ["Ga", "4i", 0.3272, 0, 0.269], ["Ga", "4i", 0.482, 0, 0.5786]], "relaxed_in": "r²SCAN", "starting_structure": "a calculated one from the Alexandria database"}, "values": {"filled_shells": {"Zn 3d": {"electrons_per_atom": 10.0, "centre_eV": -7.21, "lower_mark_eV": -7.4, "upper_mark_eV": -7.0}, "Ga 4s": {"electrons_per_atom": 1.5, "centre_eV": -5.93, "lower_mark_eV": -7.7, "upper_mark_eV": -2.6}, "Ga 4p": {"electrons_per_atom": 3.0, "centre_eV": -1.54, "lower_mark_eV": -4.9, "upper_mark_eV": -0.2}}, "states_at_the_fermi_level_per_eV_per_atom": 0.64, "mean_states_per_eV_per_atom_in_ranges_from_the_fermi_level": {"−1.5 to 0 eV": 0.64, "−0.3 to 0 eV": 0.72, "0 to 0.3 eV": 0.61, "0 to 1.5 eV": 0.5}, "shares_at_the_fermi_level_percent": {"Ga 4p": 53, "Sr 4d": 37, "Ga 4s": 1, "the rest": 8}, "states_at_the_fermi_level_per_eV_per_atom_of_its_element": {"Sr 4d": 0.55, "Zn 3d": 0.012, "Ga 4s": 0.021, "Ga 4p": 0.8}}, "ground_state": {"method": "r²SCAN", "program": "our DFT code", "energy_above_hull_meV_per_atom": 33, "magnetic_order": "none"}, "notes_on_the_results": {"notes": ["Within 1.5 eV of the Fermi level the density of states, per eV and atom and averaged over about 0.1 eV, is highest (0.77) at −0.35 eV. It stays above half of that from −1.78 to +0.47 eV, which reaches beyond those 1.5 eV. Within 1.5 eV of the Fermi level it is lowest (0.23) at +0.80 eV."]}, "run_times": {"this_property": ["Our DFT code, r²SCAN single point with density of states, 2 runs (14 atoms, 8×8×8 k-mesh, 15×15×15 k-mesh for the density of states): 6.5 to 13 min each on 16 vCPUs (AMD EPYC).", "Of these, the runs added for the analysis of the shells (methods run: r²SCAN) used 3.5 vCPU-hours.", "Of these, the runs added for the analysis of the Fermi level (methods run: r²SCAN) used 1.7 vCPU-hours.", "A calculation may also rest on runs that weren't added for it."]}}